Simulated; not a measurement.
{"formula": "FeNi5Pd6", "space_group": "P2/m", "property": "electric field gradients and quadrupole couplings", "method": {"name": "r²SCAN", "program": "our DFT code", "known_error": "In our tests on 74 crystals, none a known magnet or with a U, 83 quadrupole couplings lay typically 10% from the measured ones, but small ones can be far off, and in four salts with nearly degenerate d orbitals Fe's Mössbauer splittings were mostly 1.6 to 3 times too large."}, "notes": ["The gradients are for atoms at rest. Vzz is the tensor's principal value of largest size. A coupling is the size of eQVzz/h, for the isotope's tabulated quadrupole moment Q (Stone, IAEA, INDC(NDS)-0833, 2021). A site's number counts its element's sites in the structure's order.", "The gradients are those of the magnetic state, whose order, uneven filling of the orbitals or slight distortion can give a site a gradient or an asymmetry that the structure's symmetry forbids. Where it makes a site's atoms differ, the largest is given. An NQR line leaves out the hyperfine field of that order, which would split it.", "The remaining notes are on the crystal's structure and ground state.", "r²SCAN puts the magnetic metals Cr, Fe and Co too low in energy beside many of their compounds, so one that has been made can seem unstable, most of all where that element is among its competing phases.", "r²SCAN can give a metal moments that are too large, or that the real one lacks, and can choose the wrong order."], "caution": "Some of these results are doubtful; see the notes after them.", "values": {"sites": {"Fe": {"Vzz_1e21_V_per_m2": -1.16, "asymmetry": 0.59}, "Ni1": {"Vzz_1e21_V_per_m2": -2.18, "asymmetry": 0.25, "Vzz_axis": "at 43° to its shortest bond (to Pd)", "isotope": "61Ni", "quadrupole_coupling_size_MHz": 8.53, "highest_NQR_line_MHz": 4.31}, "Ni2": {"Vzz_1e21_V_per_m2": 2.19, "asymmetry": 0.37, "Vzz_axis": "at 44° to its shortest bond (to Pd)", "isotope": "61Ni", "quadrupole_coupling_size_MHz": 8.6, "highest_NQR_line_MHz": 4.39}, "Ni3": {"Vzz_1e21_V_per_m2": -1.32, "asymmetry": 0.1, "Vzz_axis": "towards a neighbouring Ni", "isotope": "61Ni", "quadrupole_coupling_size_MHz": 5.19, "highest_NQR_line_MHz": 2.6}, "Pd1": {"Vzz_1e21_V_per_m2": 2.38, "asymmetry": 0.08, "isotope": "105Pd", "quadrupole_coupling_size_MHz": 38.0, "highest_NQR_line_MHz": 11.4}, "Pd2": {"Vzz_1e21_V_per_m2": 2.32, "asymmetry": 0.21, "isotope": "105Pd", "quadrupole_coupling_size_MHz": 37.0, "highest_NQR_line_MHz": 11.0}}}, "structure": {"cell": {"a": 4.484, "b": 5.405, "c": 6.474, "beta": 93.2}, "sites": [["Fe", "1a", 0, 0, 0], ["Ni", "1b", 0, 0.5, 0], ["Ni", "2m", 0.3309, 0, 0.6676], ["Ni", "2n", 0.3301, 0.5, 0.6698], ["Pd", "2j", 0.5, 0.2503, 0], ["Pd", "4o", 0.1684, 0.2506, 0.3339]], "relaxed_in": "r²SCAN", "starting_structure": "a calculated one from the Alexandria database"}, "ground_state": {"method": "r²SCAN", "program": "our DFT code", "energy_above_hull_meV_per_atom": 62, "magnetic_order": "ferromagnetic"}, "notes_on_the_results": {"notes": ["At Ni2, a coarser mesh of k-points changes the gradient by 7%.", "At Ni3, a coarser mesh of k-points changes the gradient by 8%.", "By Löwdin's projections, Ni1's d orbitals hold 8.76 electrons, and dxy + dx²−y² − (dxz + dyz)/2 − dz² is −0.06, with z along the axis of Vzz; Ni2's d orbitals hold 8.75 electrons, and dxy + dx²−y² − (dxz + dyz)/2 − dz² is +0.11, with z along the axis of Vzz; Ni3's d orbitals hold 8.74 electrons, and dxy + dx²−y² − (dxz + dyz)/2 − dz² is −0.06, with z along the axis of Vzz. These counts move charge from anions to cations, so they compare only between sites with like neighbours, and to about 0.03 electron. A positive imbalance makes Vzz more positive, but uneven p orbitals, which aren't counted, often outweigh it.", "The gradient at Pd1 and Pd2 is what is left of large parts that cancel. In our repeats of gradients over 0.3 × 10²¹ V/m² that passed our other checks, our DFT code's and VASP's sizes differed by over a quarter at 3 of 36 sites of Pd and 12 of 55 of Pt.", "The gradient at Ni1, Ni2 and Ni3 is less sure than the known error says. In our repeats of gradients over 0.3 × 10²¹ V/m² that passed our other checks, our DFT code's and VASP's sizes differed by over a quarter at 17 of 48 sites of Ni and 12 of 44 of Ir, against 4% of all others.", "At Fe, Pd1 and Pd2, a coarser mesh of k-points may change the gradient by up to a quarter, or by 0.04 × 10²¹ V/m² where it is small.", "The remaining notes are on the crystal's structure and ground state.", "A non-collinear magnetic order, of which none was calculated, is likely to be lower."]}, "run_times": {"this_property": ["Our DFT code, r²SCAN single point with electric field gradients (12 atoms, 1,152 k-points, spin-polarised): 8.5 min on 32 vCPUs (AMD EPYC).", "Our DFT code, r²SCAN single point with electric field gradients (12 atoms, 550 k-points, spin-polarised): 2.7 min on 16 vCPUs (Intel Xeon).", "Our DFT code, r²SCAN single point (12 atoms, 550 k-points, spin-polarised): 3.2 min on 16 vCPUs (AMD EPYC).", "Together these used 6.1 vCPU-hours."]}}